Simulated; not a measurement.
{"formula": "La2Zn6Ge3", "space_group": "P-62m", "property": "electron–phonon coupling and superconductivity", "method": {"name": "An attempt at harmonic phonons and their coupling to the electrons by linear response in r²SCAN, without spin–orbit coupling, and then at the isotropic Eliashberg equations, with an assumed μ* of 0.13, the conventional value (arXiv:cond-mat/9604124), which we take at the phonons' root mean square energy", "program": "dft"}, "notes": ["The DFT code relaxed the crystal again in r²SCAN, where its volume is the same. Linear response gave its harmonic phonons and their coupling to the electrons, on a mesh that stands for a supercell 12 Å wide. The electrons' smearing of 0.4 eV, with which the phonons were calculated, can hide a weak charge-density wave. For the sums over the Fermi surface, the phonons and their coupling were interpolated onto a much denser mesh."], "caution": "Some of these results are doubtful; see the notes after them.", "structure": {"cell": {"a": 7.673, "c": 4.136}, "sites": [["La", "2c", "1/3", "2/3", 0], ["Zn", "3f", 0.1873, 0, 0], ["Zn", "3g", 0.7111, 0, 0.5], ["Ge", "3g", 0.377, 0, 0.5]], "relaxed_in": "r²SCAN", "starting_structure": "a measured one from the Crystallography Open Database"}, "values": {"electron_phonon_coupling_lambda": null, "superconducting_temperature_K": null}, "ground_state": {"method": "r²SCAN", "program": "dft", "energy_above_hull_meV_per_atom": 0, "magnetic_order": "none"}, "notes_on_the_results": {"notes": ["No value is given. It is a semimetal or a poor metal, with a plasma energy of 1.4 eV in r²SCAN, whose few carriers depend too much on the functional and the mesh.", "The run's numbers follow all the same. They may be far off.", "Coupling: λ = 0.21, with 0.12 states per eV per atom at r²SCAN's Fermi level. The phonons that couple have a logarithmic mean of 12.9 meV and a root mean square of 15.4 meV, so λ⟨ω²⟩ = 51 meV². That product goes inversely as the mass of the atoms that move, so it weighs light atoms most, and compares the strength of scattering only between crystals of like masses. The highest phonon is 30.3 meV.", "Phonons under 11.9 meV give half of λ. By wavevector, the 24% of the zone that couples most strongly gives half. The three lowest of the 33 branches give 14%. By the atoms that move, La gives 0.04, Zn gives 0.13 and Ge gives 0.04.", "Transition: the isotropic Eliashberg equations give none down to 0.1 K with an assumed repulsion of μ* = 0.13, or even 0.10.", "The coupling makes the electrons 1 + λ = 1.21 times as heavy, and with that their heat capacity over the temperature is γ = 3.77 mJ/(mol K²) per formula unit. The bands alone give a plasma energy of E = 1.4 eV and a Fermi speed of v = 0.34 × 10⁶ m/s, in the mean over directions. With no isotropic transition, no gap, penetration depth or coherence length is given.", "With an eighth of the points on the mesh for the Fermi surface, λ comes out 2% higher. The density of states on the mesh for the Fermi surface is 7% above the converged one, so λ is probably about as much too high. The figure that is given for the states at the Fermi level is the converged one, and not the mesh's. The phonons' own mesh wasn't refined. At q = (0, 0, 0.5) and q = (0.5, 0, 0.5) in the reciprocal axes of the cell that is given, where a distortion would double the primitive cell, the phonons are merely interpolated, so an instability there could be missed."], "on_the_method": {"known_error": "In our tests on 39 superconductors it gave 0.3 to 5.5 times the measured transition temperature, and typically 1.3 times, on 20 its λ was typically 1.5 times the value inferred from experiment, and a few metals that hardly superconduct, or don't, got transitions of up to 12 K. Those runs had passed the checks that this one failed."}}, "run_times": {"this_property": ["r²SCAN single point, 2 runs (11 atoms): 9 s (54 k-points) and 26 s (588 k-points) on 4 vCPUs (AMD EPYC).", "r²SCAN relaxation (11 atoms, 225 k-points, 2 steps): 10 s on 16 vCPUs (AMD EPYC).", "r²SCAN DFPT electron–phonon coupling with its ground state, Boltzmann resistivity and Eliashberg equations (11 atoms, 324 k-points, 12-point q-mesh, 6,144-point fine k- and q-mesh): 56 min on 60 vCPUs (Intel Xeon).", "Together these used 56 vCPU-hours."]}}